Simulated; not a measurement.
{"formula": "InAl7N8", "space_group": "Cm", "property": "point defect", "of": {"defect": "O on N's site", "site": ["N", "4b", 0.0273, 0.2674, 0.1858]}, "method": {"name": "r²SCAN supercell at one k-point, searched from several starting structures in PBEsol, corrected for its size, and set against HSE06's band edges, with the energies of the states that are stable or nearly so from a larger supercell of 128 atoms", "program": "VASP 6.6.1, with our DFT code for the band edges and the permittivity, and pydefect 0.10.1 for the correction", "known_error": "Twenty donors' levels were 0.15 eV from measured ones on average, but the seven deeper than 0.1 eV were 0.4 off and the worst 1.4; formation energies were 0.5 eV off for Schottky and Frenkel pairs, nearly all in halides, and a like calculation of neutral oxygen vacancies was 0.8 eV off; those tests had no larger supercell."}, "notes": ["Only the nearest neighbours are listed, so longer bonds may be left out. An element's sites are numbered in the order in which the structure lists them. HSE06 often makes so wide a gap too narrow, by a few tenths of an eV or, in the widest, by over 2 eV, so levels may lie further from one edge or both than is given, and one just inside the true gap may be missed. The edges' error also passes into the formation energies of charged states, and of those with a shallow or localised carrier.", "The remaining notes are on the crystal's structure and ground state.", "The gap in r²SCAN is typically 20 to 30% too narrow, by our tests."], "caution": "Some of these results are doubtful; see the notes after them.", "values": {"host_band_gap_eV": 4.53, "stable_charges": [1, 0], "further_charges_may_be_stable": true, "transition_levels": [{"charges": "+1/0", "above_valence_band_eV": null, "below_conduction_band_eV": null}], "formation_energy_with_fermi_level_at_valence_band_top_eV": {"+1": -1.84, "0": null, "-1": 6.8}, "formation_energy_with_fermi_level_in_mid_gap_eV": 0.42, "growth_for_these_energies": {"chemical_potentials_from_elements_at_0_K_eV": {"O": -3.47, "N": -0.2}, "in_equilibrium_with": ["the phases into which the crystal would decompose, in its place", "elemental In", "solid AlN from the Materials Project", "solid Al₂O₃ from the Materials Project"]}, "unpaired_electrons": {"+1": 0, "0": 1}}, "structure": {"cell": {"a": 10.17, "b": 6.314, "c": 7.463, "beta": 132.77}, "sites": [["In", "2a", 0, 0, 0], ["Al", "2a", 0.0872, 0, 0.6678], ["Al", "2a", 0.5007, 0, 0.0077], ["Al", "2a", 0.5767, 0, 0.6676], ["Al", "4b", 0.2497, 0.2528, 0.5039], ["Al", "4b", 0.3372, 0.2498, 0.1753], ["N", "2a", 0.2086, 0, 0.0022], ["N", "2a", 0.277, 0, 0.6696], ["N", "2a", 0.6919, 0, 0.0059], ["N", "2a", 0.7505, 0, 0.6437], ["N", "4b", 0.0273, 0.2674, 0.1858], ["N", "4b", 0.4389, 0.2528, 0.5055]], "relaxed_in": "r²SCAN", "starting_structure": "an ordered model of a disordered alloy, made by putting other elements into a structure from the Materials Project or the Crystallography Open Database and relaxing it with the learned potential PET-OMat"}, "ground_state": {"method": "r²SCAN", "program": "our DFT code", "energy_above_hull_meV_per_atom": 46, "magnetic_order": "none"}, "notes_on_the_results": {"notes": ["Charges from +1 to −1 were calculated, in a supercell of 64 atoms whose images lie 9.8 Å apart. There, at one mean-value k-point, away from Γ, VASP relaxed 37 defect structures with PBEsol, and then, with r²SCAN, the best at each charge that the defect held. A relaxation stops, often at its first step in the second functional, once it is predicted to gain under 4 meV more in the first or 8 meV in the second, and that gain is counted. One that runs out of steps may have up to 50 meV left. The size correction (after Kumagai and Oba) uses a static permittivity of 8.2 to 9.5 by axis. Each of three sites of N had its own search through the charges. The numbers here are for the site N5, on which the defect costs least in r²SCAN, to within 0.05 eV, at a charge of 0. Of the six sites that N has, only three were calculated.", "Aligned by the mean electrostatic potential, HSE06's valence-band top lies 0.64 eV below r²SCAN's, and its conduction-band bottom 0.08 eV above r²SCAN's, whose gap is 3.81 eV with the supercell's settings. Unless it is said below, a deep level stays put while those edges move, so its depth changes by that edge's shift.", "With r²SCAN, VASP also relaxed the states that are stable or nearly so in a larger supercell, of 128 atoms whose images lie 12.0 Å apart, and corrected them likewise. That changed their energies by +0.03 eV at +1, −0.02 eV at 0 with the electron trapped and +0.05 eV at −1. The results include those changes, while the structures, the relaxation that follows a capture and any other state's energy are the first cell's. Counting from the valence-band top, the first cell alone gave (+1/0) at 3.85 eV. Not all of that is settled.", "It isn't known whether the defect can turn negative.", "At a charge of +1, it has 3 Al at 1.90 to 1.93 Å and 1 In at 2.17 Å, where N had 3 Al at 1.87 Å and 1 In at 2.08 Å. At a charge of 0 the defect has the localised electron. 34% of its orbital is on one In, with 17% on one O and 23% in all on two N nearby. The In's 3 bonds to N, of 2.06 to 2.09 Å, lengthen by 0.06 Å, and its bond to O, of 2.17 Å, lengthens by 0.15 Å.", "At a charge of −1 it or the atoms near it can rearrange, but the best such structure that was found misses being stable by 0.31 eV where it comes nearest: it has 3 Al at 1.77 to 1.94 Å, where N had 3 Al at 1.87 Å and 1 In at 2.08 Å, and lies 0.6 Å off the site.", "By these energies the crystal can't form from N₂ at 1000 K and 1 bar (−1.03 eV for N), so, of the growths that its competing phases allow, the one that needs the least of that gas is taken, whether or not it is the best. These energies put the crystal 46 meV per atom above its competing phases of other formulas, so it is taken as level with them, which narrows the chemical potentials' range or fixes them.", "The following capture's numbers are only for information, and aren't settled, since the energy of one of its two charges isn't. At a charge of 0 the defect can capture a hole from the valence-band top, which frees 3.80 eV. The atoms then move, by 2.5 amu^½ Å in mass-weighted distance, and give 1.13 eV to phonons, so the emission peaks at 2.67 eV. Of that relaxation, 0.23 eV is the correction for the cell's size, mostly for the ions' polarisation beyond it. The motion and its forces are only those within the cell. By the forces that set off that motion, the phonons' mean energy is 65 meV, and so the Huang–Rhys factor is 17. That makes the band 0.64 eV wide at half its height in the cold, and 0.69 eV at 300 K. The two states' parabolas cross 1.6 eV up, which is the classical barrier to capture without light. Any error in HSE06's gap passes into these energies.", "The levels on the other sites are only for information, and are from r²SCAN's energies in the first supercell, counted from HSE06's valence-band top. On N2 it costs 0.32 eV more in mid-gap, and has (+1/0) shallow, about 0.055 eV from the conduction-band bottom by a hydrogen-like model. On N3 it costs 0.33 eV more in mid-gap, and has (+1/0) shallow, about 0.055 eV from the conduction-band bottom by a hydrogen-like model.", "At a charge of 0 the electron is loosely trapped. In our tests such ones came out up to 1.1 eV deeper than in HSE06, so that charge's energy and levels aren't settled.", "These numbers aren't settled, and are only for information. With the Fermi level at the valence-band top, the formation energy came out at 1.96 eV at a charge of 0. A localised carrier's energy is from an orbital of the distorted cell without it, and moves with its band edge from r²SCAN to HSE06. Counted from the valence-band top, the runs put the level (+1/0) at 3.80 eV.", "With the Fermi level less than 1.84 eV above the valence-band top its energy is below zero, so it would form until it had pushed the Fermi level back."]}, "run_times": {"this_property": ["Our DFT code, r²SCAN single point (16 atoms, 63 k-points): 10 s on 4 vCPUs (AMD EPYC).", "Our DFT code, HSE06 single point (16 atoms, 32 k-points): 27 s on 16 vCPUs (AMD EPYC).", "Our DFT code, r²SCAN single point with band energies (16 atoms, 108 k-points, bands at 4 k-points): 10 s on 4 vCPUs (AMD EPYC).", "Our DFT code, r²SCAN DFPT Γ-point phonons, permittivity and Born charges with their ground state (16 atoms, 63 k-points, 63-point k-mesh for the density and further k-points of its own for the field's response): 34 s on 16 vCPUs (Intel Xeon).", "pydefect, finite-size charge corrections, 48 runs: 1 to 4 s each on 4 vCPUs (AMD EPYC), summing to 1.9 min.", "Its runs, timed or not, include those on the perfect crystal, and any on an element, but not those behind its hull of competing phases."]}}